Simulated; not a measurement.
{"formula": "SrPdGaAl", "space_group": "R3m", "property": "orbital make-up of the electronic states", "method": {"name": "r²SCAN, with Löwdin's projections of the states", "program": "our DFT code", "known_error": "In our tests on 61 crystals, our DFT code and VASP agreed within 0.05 eV on a centre and 1 point on a share nine times in ten, but another choice of orbitals often changes a share by 10 to 60% of itself, and typically moves a centre by 0.1 eV, or by 0.3 for an early metal's d and 0.7 for a metal's p."}, "notes": ["Our DFT code projects the states on free atoms' orbitals, made orthogonal by Löwdin's method, and our own script averages over energy, so counts and shares are approximate.", "A shell's centre is the mean energy of the middle 80% of its filled states, over all its element's atoms, and its marks are the means around their 10% and 90% points. Its count includes its share of the bonds, so a formally empty shell has one too.", "Energies are from the Fermi level, and states are counted down to −12 eV, or −17 for Ga 4s, Ga 4p and Al 3p. A shell may have gaps between its marks, so its centre is a mean and needn't be a level. Weight in a distant band can pull a mark far out, and the centre too.", "Densities of states are of both spins, and are converged to about 5%, except beside narrow peaks and in dips. Those at the Fermi level are averaged over about 0.1 eV, so beside a steep edge they take in its tail.", "The rest of the states lies in shells that aren't named, such as most elements' outer s, or in no orbital, as between the atoms. Most metals' empty p shells aren't projected on, so their neighbours' counts and shares take in part of that weight.", "The empty d shell of Sr is projected on for the shares, and not for the counts.", "The d shell of Sr is wide enough to take in part of the neighbours' states, so its weight at the Fermi level can be too high.", "The remaining notes are on the crystal's structure and ground state.", "r²SCAN can give a metal moments that are too large, or that the real one lacks, and can choose the wrong order."], "values": {"filled_shells": {"Pd 4d": {"electrons_per_atom": 9.3, "centre_eV": -3.54, "lower_mark_eV": -5.0, "upper_mark_eV": -2.3}, "Ga 4s": {"electrons_per_atom": 1.2, "centre_eV": -6.4, "lower_mark_eV": -8.7, "upper_mark_eV": -1.7}, "Ga 4p": {"electrons_per_atom": 2.5, "centre_eV": -2.52, "lower_mark_eV": -6.0, "upper_mark_eV": -0.3}, "Al 3p": {"electrons_per_atom": 2.4, "centre_eV": -2.67, "lower_mark_eV": -7.0, "upper_mark_eV": -0.3}}, "states_at_the_fermi_level_per_eV_per_atom": 0.52, "mean_states_per_eV_per_atom_in_ranges_from_the_fermi_level": {"−1.5 to 0 eV": 0.48, "−0.3 to 0 eV": 0.58, "0 to 0.3 eV": 0.42, "0 to 1.5 eV": 0.42}, "shares_at_the_fermi_level_percent": {"Sr 4d": 27, "Ga 4p": 25, "Al 3p": 25, "Pd 4d": 13, "Ga 4s": 2, "the rest": 8}, "states_at_the_fermi_level_per_eV_per_atom_of_its_element": {"Sr 4d": 0.57, "Pd 4d": 0.26, "Ga 4s": 0.041, "Ga 4p": 0.53, "Al 3p": 0.52}}, "structure": {"cell": {"a": 4.318, "c": 17.107}, "sites": [["Sr", "3a", 0, 0, 0], ["Pd", "3a", 0, 0, 0.496], ["Ga", "3a", 0, 0, 0.2015], ["Al", "3a", 0, 0, 0.8025]], "relaxed_in": "r²SCAN", "starting_structure": "a calculated one from the Alexandria database"}, "ground_state": {"method": "r²SCAN", "program": "our DFT code", "energy_above_hull_meV_per_atom": 100, "magnetic_order": "ferromagnetic"}, "notes_on_the_results": {"notes": ["Within 1.5 eV of the Fermi level the density of states, per eV and atom and averaged over about 0.1 eV, is highest (0.61) at +0.50 eV. Within 1.5 eV of the Fermi level it is lowest (0.32) at the lower end of that range."]}, "run_times": {"this_property": ["Our DFT code, r²SCAN single point with density of states, 2 runs (4 atoms, 10×10×10 k-mesh, 18×18×18 k-mesh for the density of states, spin-polarised): 73 to 97 s each on 16 vCPUs (Intel Xeon).", "Of these, the runs added for the analysis of the shells (methods run: r²SCAN) used 19 vCPU-minutes.", "Of these, the runs added for the analysis of the Fermi level (methods run: r²SCAN) used 26 vCPU-minutes.", "A calculation may also rest on runs that weren't added for it."]}}